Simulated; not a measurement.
{"formula": "Ba2AlSbS5", "space_group": "Pnma", "property": "band gap", "method": {"name": "HSE06, without phonons or spin–orbit coupling, but for the values that name the coupling", "program": "dft", "known_error": "In our tests on 150 semiconductors to which it gave 1 to 4 eV, HSE06 missed the measured gap by 0.3 eV on average, and was up to about 1 eV too narrow in ionic ones."}, "notes": ["HSE06's band edges were sought on its k-mesh, at points where the ground state's bands lie at or near their edges, and where its own levels pointed to a narrower gap. So a place that symmetry doesn't fix is usually taken from those bands, and is only rough.", "The change that spin–orbit coupling makes to the gap is from HSE06 made self-consistent with it.", "Coordinates of k are in the reciprocal axes of the conventional cell."], "structure": {"cell": {"a": 12.155, "b": 8.886, "c": 8.959}, "sites": [["Ba", "8d", 0.1769, 0.0072, 0.12], ["Al", "4c", 0.4058, 0.25, 0.3255], ["Sb", "4c", 0.4772, 0.25, 0.975], ["S", "4c", 0.0063, 0.25, 0.9714], ["S", "4c", 0.228, 0.25, 0.3805], ["S", "4c", 0.2892, 0.25, 0.8805], ["S", "8d", 0.0545, 0.5525, 0.6744]], "relaxed_in": "r²SCAN+rVV10", "starting_structure": "a calculated one from the Open Quantum Materials Database"}, "values": {"band_gap_eV": 3.3, "gap_type": "indirect", "valence_top_at": "zone-boundary point k = (0, 0.5, 0.5)", "conduction_bottom_at": "near k = (0, 0, 0.22)", "least_direct_gap_eV": 3.52, "least_direct_gap_at": "near k = (0, 0.5, 0.13)", "band_gap_with_spin_orbit_eV": 3.27, "least_direct_gap_with_spin_orbit_eV": 3.45}, "measured": ["Measured: band gap 2.57 eV (powder, 295 K, diffuse reflectance)."], "ground_state": {"method": "r²SCAN+rVV10", "program": "dft", "energy_above_hull_meV_per_atom": 0, "band_gap_eV": 2.78, "band_gap_with_spin_orbit_eV": 2.75, "magnetic_order": "none"}, "run_times": {"this_property": ["HSE06 single point with band energies (36 atoms, 8 k-points, bands at 6 k-points): 1.8 min on 32 vCPUs (AMD EPYC).", "HSE06 single point with band energies (36 atoms, 4 k-points, bands at 2 k-points): 22 s on 32 vCPUs (AMD EPYC).", "HSE06+SOC single point with band energies (36 atoms, 4 k-points, bands at 2 k-points): 83 s on 32 vCPUs (AMD EPYC).", "Together these used 1.9 vCPU-hours."]}}